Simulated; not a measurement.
{"formula": "NaAl(CO3)(OH)2", "space_group": "Imma", "property": "elastic stiffness", "method": {"name": "r²SCAN, from the stresses under strains of about 1% with the atoms relaxed, at 0 K", "program": "dft", "known_error": "In our tests of r²SCAN on semiconductors and insulators without moments, the bulk modulus was typically 6% from the measured one (167 crystals), and the shear modulus 4%, mostly too high (57)."}, "notes": ["The constants are the independent ones, in Voigt's notation, with x along a and y in the plane of a and b.", "The first three moduli are a polycrystal's, as Hill's means of Reuss's and Voigt's bounds, and they give the sound speeds and the Debye temperature. The hydrostatic bulk modulus is a single crystal's, in the limit of zero pressure. The minimum conductivity is Cahill's estimate of what vibrations alone would carry in the same solid fully disordered, at high temperature, and isn't the crystal's.", "An elastically stable crystal can still have unstable vibrations.", "The remaining notes are on the crystal's structure and ground state.", "The gap in r²SCAN is typically 20 to 30% too narrow, by our tests."], "caution": "Some of these results are doubtful; see the notes after them.", "values": {"bulk_modulus_GPa": 61.1, "shear_modulus_GPa": 24.4, "young_modulus_GPa": 64.5, "poisson_ratio": 0.32, "elastically_stable": true, "elastic_constants_GPa": {"C11": 197, "C12": 19.7, "C13": 26.9, "C22": 73.5, "C23": 53.8, "C33": 105, "C44": 17.9, "C55": 28.6, "C66": 10.3}, "density_g_per_cm3": 2.45, "hydrostatic_bulk_modulus_GPa": 58.3, "bulk_modulus_bounds_GPa": [58.3, 64.0], "shear_modulus_bounds_GPa": [19.0, 29.7], "universal_anisotropy_index": 2.9, "bulk_over_shear_modulus": 2.51, "young_moduli_along_x_y_z_GPa": [189, 45.7, 64.5], "linear_compressibilities_along_x_y_z_per_TPa": [3.6, 10.1, 3.42], "longitudinal_sound_speed_km_per_s": 6.17, "transverse_sound_speed_km_per_s": 3.15, "mean_sound_speed_km_per_s": 3.53, "debye_temperature_K": 492, "minimum_lattice_thermal_conductivity_W_per_m_K": 1.5}, "measured": ["Measured: density 2.434 g/cm³ (dawsonite, X-ray cell).", "Measured: density 2.4 g/cm³ (dawsonite).", "Measured: density 2.44 g/cm³ (dawsonite, specific gravity)."], "structure": {"cell": {"a": 5.578, "b": 6.729, "c": 10.381}, "sites": [["Na", "4a", 0, 0, 0], ["Al", "4c", 0.25, 0.25, 0.25], ["H", "8h", 0, 0.0503, 0.72], ["C", "4e", 0, 0.25, 0.4982], ["O", "4e", 0, 0.25, 0.6192], ["O", "8h", 0, 0.0676, 0.2246], ["O", "8i", 0.2018, 0.25, 0.4351]], "relaxed_in": "r²SCAN", "starting_structure": "a measured one from the Crystallography Open Database"}, "ground_state": {"method": "r²SCAN", "program": "dft", "energy_above_hull_meV_per_atom": 0, "magnetic_order": "none"}, "notes_on_the_results": {"notes": ["The crystal is so anisotropic that its polycrystal's shear modulus, and what follows from that, is only a rough guide."]}, "run_times": {"this_property": ["r²SCAN relaxation in a fixed cell for the elastic constants, 7 runs (20 atoms, 120 k-points): from 8 s (2 steps) to 54 s (6 steps) on 16 vCPUs (AMD EPYC), summing to 2.6 min."]}}